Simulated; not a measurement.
{"material": "amorphous Si₅₁N₄₉ at 2.286 g/cm³", "family": "covalent amorphous films", "design": {"base": "Si", "second": "N", "second_percent": 49, "third": null, "third_percent": 0, "fourth": null, "fourth_percent": 0, "packing": 79}, "method": "VASP, version 6.6.1. Learned potentials (NEP89, and with Si also a NEP fitted to PBEsol) cool six melts of 100 to 155 atoms at the design's density, with springs that keep H₂, N₂ and O₂ from forming, and with Si also keep O from bonding to C or H. Each melt is cooled at four rates, and PET-MAD anneals the lowest in energy of those with no crystallites or stacked layers, so a design can end amorphous only because it was cooled faster. r²SCAN+rVV10 (PAW, one k-point) relaxes each glass's atoms at 0 K, and gives its stresses under strains of 1.5%, in which the potential proposes how the ions follow. Directions in which it slides are pinned, which can raise a modulus and lower κ, and a cell over 1.6 times as stiff as the median is left out. On four cells, r²SCAN gives the spectrum of independent electrons, whose empty bands are raised by HSE06's shift, and a finite field gives ε∞ and the Born charges, for κ. Where those miss their sum rule by over 0.015 e an atom the field is run again, and one that stays over 0.1 is left out. The index is from that ε∞, with the spectrum's dispersion. A cell has no ε∞ where its r²SCAN gap at the field's one k-point is under 0.25 eV, or where ε∞ differs by over 1.4 times between axes, is over 20, or lies far above its own spectrum's sum. Each cell's numbers of atoms are rounded so that it has an even number of electrons. The random starts are fixed, so a design always gives the same cells, and designs a point or two apart often share some.", "check_against_measurements": {"summary": "Against measurements on deposited films, at their measured densities, this method's mean error, and its root-mean-square error in a change, were: Young's modulus 15% high and 31% (9 cases, and 4 with no value); index 31% high and 76% (10 cases, and 7 with no value); dielectric constant κ 4% low and 23% (13 cases, and 1 with no value). Over amorphous materials of all sorts, they were 1% high and 2% for 50 bond lengths, and 1% high and 13% for 53 coordination numbers. The index did no better than predicting no change. No formation energy or thermal conductivity was compared.", "properties": {"Young's modulus": {"bar": "missed, with an error in a change of 31%, against a bar of 22% and 143% for predicting no change", "least_change_taken_as_resolved": "37%"}, "dielectric constant κ": {"bar": "missed, with an error in a change of 23%, against a bar of 15% and 40% for predicting no change", "least_change_taken_as_resolved": "27%"}, "mean bond length": {"bar": "missed, with an error in a change of 2.7% among films, against a bar of 2% and 22% for predicting no change", "least_change_taken_as_resolved": "4%"}, "mean coordination number": {"bar": "missed, with an error in a change of 13% (15% among films), against a bar of 10% and 69% for predicting no change", "least_change_taken_as_resolved": "17%"}}, "failed": {"refractive index": "an error in a change of 76%, against a bar of 3.5% and 18% for predicting no change"}}, "no_result": "Too few cells gave a relaxed glass. At this density 4 of the 6 melts ended with a large hole, or with no network that runs through the cell in all three directions, and are left out.", "run_times": ["melt and quenches on learned NEPs in LAMMPS, and an anneal on PET-MAD-S 1.6, 6 runs (98 to 102 atoms): 4,882 to 5,906 s each on 4 vCPUs (AMD EPYC).", "r²SCAN+rVV10 relaxation in VASP, 2 runs (98 atoms): 577 to 951 s each on 16 vCPUs (AMD EPYC).", "r²SCAN response to a field in VASP (98 atoms): 1,424 s on 16 vCPUs (AMD EPYC).", "r²SCAN response to a field in VASP (again, by damped steps, as the Born charges had missed their sum rule) (98 atoms): 3,087 s on 16 vCPUs (AMD EPYC).", "r²SCAN+rVV10 force constants in VASP (98 atoms): 534 s on 16 vCPUs (Intel Xeon).", "r²SCAN+rVV10 elastic constants in VASP, 2 runs (98 atoms): 1,169 to 1,338 s each on 16 vCPUs (AMD EPYC).", "HSE06 levels in VASP (98 atoms): 138 s on 16 vCPUs (Intel Xeon).", "r²SCAN optical spectrum in VASP (98 atoms): 508 s on 16 vCPUs (AMD EPYC)."]}